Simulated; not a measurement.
{"formula": "LaNiRhAs2", "space_group": "P4/nmm", "property": "magnetic ground state among collinear orders", "method": {"name": "r²SCAN", "program": "dft", "known_error": "On metals with no moment on V to Ni or in an f shell in our tests, it told rightly whether a magnet has a net moment or is an antiferromagnet in 4 of 7, gave moments to 7 of 18 that have no magnetic order, and made weak magnets' moments several times too large. Its competing phases and elements may have used one too. Put on one zero, their energies agreed within 0.13 meV per atom in nine of ten, but about one magnetic run in fifty ended in another state."}, "notes": ["The moments are spins alone, and a site's is that within a sphere whose radius is about 0.4 of its atom's shortest bond."], "caution": "Some of these results are doubtful; see the notes after them.", "structure": {"origin_choice": 2, "cell": {"a": 4.265, "c": 9.704}, "sites": [["La", "2c", 0.25, 0.25, 0.2564], ["Ni", "2c", 0.25, 0.25, 0.6115], ["Rh", "2a", 0.75, 0.25, 0], ["As", "2b", 0.75, 0.25, 0.5], ["As", "2c", 0.25, 0.25, 0.8575]], "relaxed_in": "r²SCAN", "starting_structure": "a calculated one from the Open Quantum Materials Database"}, "values": {"magnetic_order": "antiferromagnetic", "kind_of_order_is_decided_in_this_method": false, "net_moment_μB_per_formula_unit": 0.0, "site_moments_μB": {"Rh": [0.18, -0.18]}, "list_of_orders": [{"order": "spins opposed in none of the Rh–Rh pairs at 3.03 Å and all at 9.66 Å", "energy_meV_per_magnetic_atom": -1.1}, {"order": "parallel spins (0.3 μB on Rh)", "energy_meV_per_magnetic_atom": 0}, {"order": "the ground state's order (spins opposed in half of the Rh–Rh pairs at 3.03 Å and all at 9.66 Å)", "energy_meV_per_magnetic_atom": 1.2}, {"order": "spins opposed in half of the Rh–Rh pairs at 3.03 Å and none at 9.66 Å", "energy_meV_per_magnetic_atom": 1.6}]}, "ground_state": {"method": "r²SCAN", "program": "dft", "energy_above_hull_meV_per_atom": 0}, "notes_on_the_results": {"notes": ["By their coarse meshes of k-points, the list's energies can be several meV off.", "The magnetic order is undecided, since the lowest states are too close to rank with confidence. The values are for one of them. Spins are opposed in half of the Rh–Rh pairs at 3.02 Å and in all at 4.27 Å. The spins form alternating (111) layers, 2.9 Å apart. DFT often gives a metal weak moments that the real one lacks, so this one's may not be real.", "This is the lowest state found from nine collinear starts. The list's distances and energies, per Rh, are from rougher runs with fewer k-points, on the structure relaxed from parallel spins. With the two compared states relaxed and with the full k-points, this state lies 1.4 meV per Rh below parallel spins. The order that is lowest in the list ends 0.6 meV per Rh above this one. The list leaves out the state without moments, which lies at +6.0.", "In its magnetic order, a distortion strains the crystal by up to 0.3%, which is averaged out in the structure that is given."]}}